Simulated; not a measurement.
{"formula": "Te", "space_group": "P3_121", "property": "the gap in a hybrid made for molecules, with unscreened exchange at long range", "method": {"name": "a long-range corrected hybrid, starting from the crystal as relaxed in r²SCAN+rVV10", "program": "dft", "settings": {"hybrid": "LC-wPBE"}, "run_in": "LC-ωPBE", "as_run": ["The DFT code calculated the crystal as relaxed in r²SCAN+rVV10, with no atom moved, in LC-ωPBE, which has no exact exchange at short range and 100% at long range, on PBE."], "in_general": "CAM-B3LYP (Yanai et al., 2004) and LC-ωPBE (Vydrov and Scuseria, 2006) lack a crystal's screening. Spin–orbit coupling and zero-point motion are left out. Allowing for those, in our tests CAM-B3LYP's gaps were 1 to 3 eV too wide in semiconductors and main-group oxides, and LC-ωPBE's 4 to 5, reaching 5 and 7 with partly filled d shells. CAM-B3LYP was within about 1 eV in alkali halides and alkaline-earth fluorides. The DFT code gives the levels and the moments. Our own scripts find the band edges, taking levels between the k-mesh's points from a like hybrid of shorter range.", "caveats": ["Spin–orbit coupling, which is left out, may narrow this gap. In our tests on 257 tellurides, pooled over methods from PBE and r²SCAN to hybrids and G₀W₀, it took 0.2 eV off the gap in the median, and up to 0.6."]}, "notes": ["The DFT code calculated the crystal as relaxed in r²SCAN+rVV10, with no atom moved, in LC-ωPBE, which has no exact exchange at short range and 100% at long range, on PBE."], "values": {"band_gap_by_LC-ωPBE_in_eV": 4.59}, "structure": {"cell": {"a": 4.466, "c": 5.949}, "sites": [["Te", "3a", 0.2649, 0, "1/3"]], "relaxed_in": "r²SCAN+rVV10", "starting_structure": "a measured one from the Crystallography Open Database"}, "notes_on_the_results": {"notes": ["Band gap (LC-ωPBE): 4.59 eV, indirect, from a point near k = (0.33, 0.33, 0.47) to H. At their nearest, the two edges' k-points lie 0.03 Å⁻¹ apart. The least direct gap is 4.62 eV, at H. Spin–orbit coupling, which is left out, may narrow this gap. In our tests on 257 tellurides, pooled over methods from PBE and r²SCAN to hybrids and G₀W₀, it took 0.2 eV off the gap in the median, and up to 0.6. r²SCAN+rVV10's own gap is 0.31 eV, and its least direct gap is 0.33 eV. Here k is in the reciprocal axes of the conventional cell."]}, "run_times": {"this_calculation": ["LC-ωPBE single point (3 atoms, 144 k-points): 18 s on 16 vCPUs (Intel Xeon).", "The DFT code, double-range-separated hybrid single point with band energies (3 atoms, 144 k-points, bands at 3 k-points): 23 s on 16 vCPUs (AMD EPYC).", "Together these used 11 vCPU-minutes."]}}